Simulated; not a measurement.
{"defect": "a vacancy of O", "passivant": "Cl", "place": "0.1 Å into the amorphous Al₂O₃ from interface 1, amorphous ZrO₂ under amorphous Al₂O₃", "stack": "amorphous ZrO₂ on amorphous Al₂O₃", "series": ["the passivants of one O vacancy (at O247, a vacancy of O) in a stack of amorphous ZrO₂ on amorphous Al₂O₃, by the passivant"], "model": "The clean cell has 250 atoms and is 11.0 × 11.0 Å in the plane. It repeats 12 Å of amorphous ZrO₂ and 11 Å of amorphous Al₂O₃, with no vacuum. The periodic stack has 12 Å of amorphous ZrO₂ and 11 Å of amorphous Al₂O₃, with two abrupt interfaces and no hydrogen. Both glasses were melted and quenched together, with walls to keep their cations from mixing, on the learned potential NEP89, and then annealed on the learned potential PET-MAD, while a restraint kept the layers from polarising along the normal. This one was chosen from 8 that r²SCAN relaxed, by their energies, gaps, built-in fields and odd coordinations. It was made with Hf, of which Zr then replaced all. r²SCAN aged it by keeping whichever of 294 local disturbances lowered it, and relaxed its atoms and its period at a fixed area. The glass rearranged a little on that replacement, with atoms moving by up to 1.3 Å. It is one model of many possible local structures.", "method": "Plane-wave PAW DFT in our DFT code, with waves that fade out about a cutoff of 510 eV and end at 561, the one k-point (¼, ¼, ¼) and 0.01 eV of Gaussian smearing. The meta-GGA r²SCAN and the screened hybrid HSE06 each relaxed all the atoms, at a fixed lattice. The learned potential PET-MAD, which knows no charge, relaxed 50 starts of the bare defect and 46 with the passivant, and proposed their forms. Rough neutral single points, and then the relaxed states' orbitals, suggested which charges could be stable with the Fermi level between about -0.2 and 5.4 eV on HSE06's scale below. No charge past ±4 was tried, nor past ±2 in a cell that differs from the clean one only by an O atom or an added H. r²SCAN relaxed the likeliest forms, and any that were built by rule, with the charge +2, +1, 0 or −1 when bare and +3, +2, +1, 0 or −1 with the passivant. In each charge that the bare defect or the passivated one held, it also relaxed any new form among the lowest two that another learned potential found from those forms and 32 or more distortions. For the bare and the passivated defect that search had two rounds, whose starts and forms are counted together, repeats included. The second had more and other distortions, and handed up to twice as many forms to r²SCAN. HSE06 relaxed the lowest of them, and further starts. Each charge's lowest state was then solved again with a free spin and a search for lower electronic states. A charge counts only if it stays at the defect, and its periodic images are removed by this study's own solution of Komsa and Pasquarello's model for layered dielectrics. The single points are only of the charges that HSE06 holds. So small a cell can't show a shallow level. A layer's band edges are calculated apart, in the same functional on a k-mesh, and lined up by the potential at its inner atoms. They are the bulk material's, and lack a thin layer's confinement, though a monolayer's are those of the lone sheet. A crystal's have r²SCAN's shift from spin–orbit coupling, which nothing else has, and a glass's lie in the tails of its bands. No energy has vibrations or temperature.", "known_errors": "Against 10 measured activation energies of H₂'s reaction with dangling bonds and of the H's loss, with zero-point terms, HSE06 was 0.35 eV off on average (16% of their size). That missed our marks, but beat predicting no change between like cases. The others' mean misses were: HISS 0.36 eV (17%), r²SCAN 0.39 eV (18%). At the Si and Ge of a channel, its barriers counted from H₂ in the gas were on average 0.33 eV too low (21%), and its energies to free an H atom 0.48 eV too high (18%). Some of the measured barriers count from H₂ dissolved in the oxide, which could move that first error by 0.1 eV (6%) either way. Those are all in Si, SiGe, SiC or SiO₂, and no other material's, passivant's or step's energy was checked. r²SCAN's anharmonic X–H stretches were on average 2.6% from 12 measured ones, some of them on free surfaces. That failed our check, as it did no better between like cases than predicting no change. Against 10 measured levels of dangling bonds at Si and SiC under SiO₂, HSE06 was 0.58 eV off on average (28% of the gap). That failed our check, as it did no better between like cases than predicting no change. On Si its +1/0 levels were on average 0.31 eV too low (28%), and its 0/−1 levels 0.13 eV too high (12%). On SiC those of a C adatom over a second-layer C, which may not be the measured centre, were 2.01 eV too high (62%). Against 46 measured levels of main-group defects in bulk crystals, placed in the middle of such stacks' channels, HSE06 gave a value for 43, and was 0.13 eV off on average (7% of the gap). That missed our marks, but beat predicting no change between like cases. Against 24 measured levels of transition metals placed likewise, HSE06 was 0.18 eV off on average (13% of the gap). That passed our check. Against 9 measured levels in insulators, which are less surely assigned, HSE06 gave a value for 7, and was 0.54 eV off on average (8% of the insulator's calculated gap), mostly too low. That missed our marks, but beat predicting no change between like cases. Against 36 measured valence offsets at insulators, HSE06 was 0.73 eV off on average (36% of their size), mostly too low. That missed our marks, but beat predicting no change between like cases. HSE06's isotropic hyperfine couplings were a median of 22% from 9 measured ones. That missed our marks, but beat predicting no change between like cases. A 4×4 k-mesh moved r²SCAN's formation energies of seven defects by up to 0.03 eV (about 1%) in a stack on Si that is 12 Å wide, and a Si vacancy's by 0.18 eV (about 5%) in one of 11 Å. The search for forms had one round unless the method says two, and it can miss a lower one, above all in a glass. After one round, a harder search put some charge over 0.1 eV lower in r²SCAN in 18 of 70 random defects, by 0.55 eV on average (19% of those formation energies) and up to 1.3. After two, a third round did so in 8 of 50 others, by 0.47 eV on average (23% of those formation energies) and up to 1.0. A state with fewer than two unpaired electrons had our DFT code's light search for lower electronic states, and its standard one lowered none of 180 such states. In 139 defects, VASP's r²SCAN levels on the same structures differed by 0.02 eV on average (0.8% of the first layer's HSE06 gap). In 73 cases drawn at random, a wider search from another seed found a passivated form over 0.1 eV lower in r²SCAN for 21, by up to 3.44 eV (74% of its binding energy). In 69 cases, VASP's r²SCAN binding energy on the same structures differed by 0.03 eV on average (0.5%).", "notes": ["Bare: In HSE06 these atoms have left their sites in the clean stack, by up to 2.5 Å: in charge +2, Al134. The energies and levels of such a charge include that rearrangement.", "Bare: No vacancy was annealed. An ionic glass can close up around an ionised one, so charge +2 may reach lower forms, which would raise its levels. In two bulk cells of amorphous IGZO, anneals gained 0.5 to 0.9 eV, though much of that may have been the glass's own ageing.", "Bare: A level within about 1 eV of an edge of amorphous Al₂O₃ may be that of a carrier which the glass traps by itself, beside the defect.", "Bare: At a level outside the gap of amorphous ZrO₂, one of the two charges would in time give its carrier to those bands. It stays at the defect here, since this thin cell's gap is wider or its own atoms hold it.", "With the passivant: A level within about 1 eV of an edge of amorphous Al₂O₃ may be that of a carrier which the glass traps by itself, beside the defect.", "Bare: In HSE06's charge +2 the atoms that have moved or rebonded reach nearly or right across the cell, so that form may need its own periodic images."], "conventions": "Edges, levels and orbitals count from each functional's own valence edge of amorphous ZrO₂, where that layer comes nearest to the bare defect. A built-in field makes that edge vary with depth, which moves any energy that changes the charge. A binding energy is what it takes to remove the passivant, and a reaction energy is negative where passivation gives energy off. An energy at an edge or at mid-gap has the Fermi level there in amorphous ZrO₂, and each defect in its lowest held charge. Atoms keep their numbers in the clean stack, added ones follow those, and z runs across the layers. Each near atom is at its periodic image nearest the defect, so a bond may cross the cell's edge. An IAO charge is an atom's charge in our DFT code's intrinsic atomic orbitals.", "band_edges_eV": {"HSE06": {"amorphous ZrO₂": {"valence": 0.0, "conduction": 5.06}, "amorphous Al₂O₃": {"valence": -0.05, "conduction": 5.39}}, "HISS": {"amorphous ZrO₂": {"valence": 0.0, "conduction": 5.85}, "amorphous Al₂O₃": {"valence": -0.12, "conduction": 6.39}}, "TASK": {"amorphous ZrO₂": {"valence": 0.0, "conduction": 4.67}, "amorphous Al₂O₃": {"valence": 0.03, "conduction": 6.14}}, "r²SCAN": {"amorphous ZrO₂": {"valence": 0.0, "conduction": 3.99}, "amorphous Al₂O₃": {"valence": 0.04, "conduction": 4.41}}}, "binding_energy_eV": {"against a free Cl atom": {"with both in charge +1": {"HSE06": 4.2, "HISS": 4.41, "r²SCAN": 4.43}, "with both in charge 0": {"HSE06": 3.13, "HISS": 3.4, "r²SCAN": 3.35}, "with both in charge −1": {"HSE06": 2.82, "HISS": 2.95}, "at the valence edge": {"r²SCAN": 0.5}, "at mid-gap": {"HSE06": 2.01, "HISS": 2.01, "r²SCAN": 2.49}, "at the conduction edge": {"HSE06": 2.82, "HISS": 2.95, "r²SCAN": 3.35}}}, "reaction_energy_at_mid-gap_eV": {"exchanging atoms with Cl₂ molecules": {"r²SCAN": -1.2}, "from HCl, giving off 1/2 H₂": {"r²SCAN": -0.23}}, "effect on the gap of amorphous ZrO₂": {"bare, it has a deep level in the gap; with the passivant, it has a deep level in the gap": ["HSE06", "HISS", "TASK", "r²SCAN"]}, "lowest_held_charges_as_the_Fermi_level_rises_through_that_gap": {"bare": {"HSE06": ["+2", "0", "−1"], "HISS": ["+2", "0", "−1"], "TASK": ["+2", "0", "−1"], "r²SCAN": ["+2", "0"]}, "passivated": {"HSE06": ["+1", "0", "−1"], "HISS": ["+1", "0", "−1"], "TASK": ["+1", "0"], "r²SCAN": ["+1", "0"]}}, "charge_transition_levels_eV": {"bare": {"+2/+1, which are never the lowest together in HSE06": {"HSE06": 4.72, "HISS": 5.33, "TASK": 4.4, "r²SCAN": 3.93}, "+2/0": {"HSE06": 4.1, "HISS": 4.74, "TASK": 3.66, "r²SCAN": 3.32}, "+1/0, which are never the lowest together in HSE06": {"HSE06": 3.48, "HISS": 4.16, "TASK": 2.92, "r²SCAN": 2.7}, "0/−1": {"HSE06": 4.66, "HISS": 5.28, "TASK": 4.33}, "−1/−2": {"HSE06": 5.2, "HISS": 5.95, "TASK": 4.93}}, "passivated": {"+1/0": {"HSE06": 4.54, "HISS": 5.17, "TASK": 4.16, "r²SCAN": 3.78}, "0/−1": {"HSE06": 4.97, "HISS": 5.73, "TASK": 4.75}}}, "agreement_of_the_functionals": {"spread_of_the_binding_energy_at_mid-gap": "0.48 eV, or 24% of HSE06's binding energy", "all_give_the_reaction_with_the_elements_one_sign": true}, "bare_at_mid-gap_in_HSE06": [{"charge": "+2", "net_spin_moment_mu_B": 0, "atoms": [{"atom": "Al131", "bonds_angstrom": {"O228": 1.737, "O244": 1.74, "O88": 1.769, "O82": 1.774}, "bond_angles_degrees": [88.9, 94.2, 108.4, 115.3, 118.6, 125.0], "iao_charge": 1.32, "iao_charge_in_the_clean_stack": 1.28}, {"atom": "Al134", "bonds_angstrom": {"O118": 1.827, "O48": 1.829, "O238": 1.852, "O88": 1.891, "O82": 1.908}, "iao_charge": 1.25, "iao_charge_in_the_clean_stack": 1.27}, {"atom": "Zr2", "bonds_angstrom": {"O221": 1.956, "O48": 2.006, "O210": 2.011, "O226": 2.035, "O50": 2.2, "O82": 2.766}, "iao_charge": 1.58, "iao_charge_in_the_clean_stack": 1.62}, {"atom": "Zr12", "bonds_angstrom": {"O53": 2.009, "O104": 2.041, "O93": 2.092, "O64": 2.102, "O210": 2.168, "O54": 2.186}, "iao_charge": 1.55, "iao_charge_in_the_clean_stack": 1.6}, {"atom": "O48", "bonds_angstrom": {"Al134": 1.829, "Zr2": 2.006, "Zr24": 2.143}, "bond_angles_degrees": [102.6, 120.1, 129.2], "iao_charge": -0.82, "iao_charge_in_the_clean_stack": -0.79}, {"atom": "Zr22", "bonds_angstrom": {"O41": 1.941, "O64": 2.0, "O117": 2.012, "O244": 2.03, "O94": 2.404}, "iao_charge": 1.65, "iao_charge_in_the_clean_stack": 1.67}, {"atom": "O82", "bonds_angstrom": {"Al131": 1.774, "Al134": 1.908, "Zr8": 2.167, "Zr2": 2.766}, "bond_angles_degrees": [88.7, 90.6, 91.4, 118.2, 129.1, 133.0], "iao_charge": -0.89, "iao_charge_in_the_clean_stack": -0.86}, {"atom": "O86", "bonds_angstrom": {"Zr25": 2.157, "Zr38": 2.183, "Zr37": 2.348, "Zr3": 2.373}, "bond_angles_degrees": [88.4, 90.3, 91.6, 93.1, 112.4, 156.0], "iao_charge": -0.83, "iao_charge_in_the_clean_stack": -0.86}], "distances_across_the_defect_angstrom": {"Al131–Al134": 2.62, "Al134–Zr2": 3.32, "Al131–Zr2": 4.18}, "new_bonds_angstrom": {"Zr2–O82": 2.77, "Zr15–O245": 2.6, "Zr22–O94": 2.4, "O48–Al134": 1.83, "O82–Al134": 1.91, "O88–Al134": 1.89, "O115–Al168": 1.83, "O118–Al134": 1.83, "Al131–O244": 1.74, "Al162–O191": 1.98}, "broken_bonds_angstrom": {"Zr12–O48": 3.65, "Zr22–O82": 3.73, "O86–Al161": 2.62, "O88–Al124": 2.36, "Al134–O191": 4.6, "Al134–O232": 3.61, "Al134–O242": 3.84, "Al168–O244": 2.95}, "largest_move_of_a_host_atom_angstrom": {"within 5 Å": 2.45, "beyond": 0.78}, "included_correction_for_periodic_images_eV": 0.09}], "passivated_in_HSE06": [{"charge": "+1", "net_spin_moment_mu_B": 0, "atoms": [{"atom": "Cl251", "bonds_angstrom": {"Al134": 2.251, "Al131": 2.432, "Zr2": 2.526}, "bond_angles_degrees": [103.5, 125.4, 131.2], "iao_charge": -0.14}], "new_bonds_angstrom": {"Zr2–Cl251": 2.53, "Zr22–O53": 2.26, "Al131–O244": 1.87, "Al131–Cl251": 2.43, "Al134–Cl251": 2.25}, "largest_move_of_a_host_atom_angstrom": {"within 5 Å": 0.81}, "included_correction_for_periodic_images_eV": 0.06, "near_atoms_angstrom": {"Cl251": [0.01, 0.02, 0.01], "Al134": [1.7, 1.01, 1.11], "Al131": [0.47, -2.36, 0.29], "Zr2": [-1.96, 0.98, -1.24], "O82": [-2.47, -1.12], "O228": [0.53, -1.86, 1.99], "O238": [2.43, 1.46, -0.5], "O48": [-0.46, 2.13, -1.93], "O221": [-2.92, -0.46, -0.01], "O88": [2.16, -2.05, 0.05], "O191": [0.73, 0.88, 2.77], "O242": [0.95, 2.69, 1.07], "O116": [-1.71, -0.54, 2.49], "Al152": [-1.18, 1.14, 3.02], "O232": [3.08, -0.14, 1.56], "Zr24": [1.13, 3.16, -0.93], "O226": [-2.15, -0.33, -2.82]}}, {"charge": "0", "net_spin_moment_mu_B": 1, "atoms": [{"atom": "Cl251", "bonds_angstrom": {"Al134": 2.238, "Al131": 2.421, "Zr2": 2.546}, "bond_angles_degrees": [104.0, 127.2, 128.8], "iao_charge": -0.15}, {"atom": "Zr12", "bonds_angstrom": {"O48": 2.118, "O104": 2.174, "O64": 2.186, "O54": 2.186, "O53": 2.201, "O93": 2.213, "O210": 2.346}, "iao_charge": 1.44, "iao_charge_in_the_clean_stack": 1.6}, {"atom": "Zr2", "bonds_angstrom": {"O210": 2.008, "O48": 2.035, "O226": 2.131, "O50": 2.137, "O221": 2.193, "Cl251": 2.546}, "iao_charge": 1.3, "iao_charge_in_the_clean_stack": 1.62}], "new_bonds_angstrom": {"Zr2–Cl251": 2.55, "Zr22–O53": 2.23, "Al131–O244": 1.87, "Al131–Cl251": 2.42, "Al134–Cl251": 2.24}, "largest_move_of_a_host_atom_angstrom": {"within 5 Å": 0.81, "beyond": 0.25}, "hirshfeld_spins": {"Zr12": 0.36, "Zr2": 0.35}, "hyperfine_couplings_MHz": [{"atom": "Zr2", "isotope": "Zr-91", "isotropic": -60.2, "principal_values": [-85.7, -53.8, -41.1]}, {"atom": "Zr12", "isotope": "Zr-91", "isotropic": 19.6, "principal_values": [-13.7, 31.4, 41.0]}, {"atom": "O50", "isotope": "O-17", "isotropic": -7.3, "principal_values": [-17.5, -2.7, -1.7]}, {"atom": "O104", "isotope": "O-17", "isotropic": -5.9, "principal_values": [-13.2, -2.5, -1.9]}], "localised_orbitals": [{"eV": 3.81, "spin": "up", "filling": 1.0, "share_on_the_near_atoms": 0.4, "largest_shares": {"Zr12": 0.31, "Zr2": 0.29, "O210": 0.05, "O104": 0.05}}], "included_correction_for_periodic_images_eV": 0.0}, {"charge": "−1", "net_spin_moment_mu_B": 0, "atoms": [{"atom": "Cl251", "bonds_angstrom": {"Al134": 2.229, "Al131": 2.417, "Zr2": 2.558}, "bond_angles_degrees": [104.9, 126.8, 128.2], "iao_charge": -0.16}, {"atom": "Zr6", "bonds_angstrom": {"O90": 1.96, "O57": 2.102, "O77": 2.114, "O213": 2.12, "O194": 2.134, "O43": 2.4}, "iao_charge": 1.57, "iao_charge_in_the_clean_stack": 1.59}, {"atom": "O234", "bonds_angstrom": {"Zr21": 2.0, "Zr14": 2.074, "Zr19": 2.603}, "bond_angles_degrees": [93.7, 104.0, 130.0], "iao_charge": -0.81, "iao_charge_in_the_clean_stack": -0.82}], "new_bonds_angstrom": {"Zr2–Cl251": 2.56, "Zr19–O234": 2.6, "Zr22–O53": 2.23, "Al131–O244": 1.86, "Al131–Cl251": 2.42, "Al134–Cl251": 2.23}, "broken_bonds_angstrom": {"Zr6–O234": 2.98}, "largest_move_of_a_host_atom_angstrom": {"within 5 Å": 0.86, "beyond": 0.47}, "localised_orbitals": [{"eV": 3.84, "spin": "both", "filling": 1.0, "share_on_the_near_atoms": 0.35, "largest_shares": {"Zr2": 0.24, "Zr40": 0.2, "Zr12": 0.19, "O104": 0.06}}], "included_correction_for_periodic_images_eV": -0.03}], "charges_tried_and_not_held_with_the_passivant": {"r²SCAN": {"+3": "a hole lay in the stack's own filled states, wholly or in part", "+2": "the charge or a change of bonds went elsewhere in the stack", "−1": "an electron lay in the stack's own empty states, wholly or in part"}}, "run_times": ["r²SCAN relaxation in our DFT code, 20 runs (249 to 250 atoms): 46 to 981 s each on 16 vCPUs (AMD EPYC, AMD EPYC 9755, Intel Xeon).", "search of the defect's forms with the learned potential PET-MAD, 4 runs (249 to 250 atoms): 154 to 421 s each on 16 vCPUs (AMD EPYC, Intel Xeon).", "r²SCAN single point with a search for lower states in our DFT code, 4 runs (249 to 250 atoms): 138 to 379 s each on 16 vCPUs (AMD EPYC).", "r²SCAN rough single points on the proposed forms in our DFT code, 4 runs (249 to 250 atoms): 104 to 194 s each on 16 vCPUs (AMD EPYC, Intel Xeon).", "relaxations with a learned potential, and not DFT, 10 runs (249 to 250 atoms): 4 to 18 s each on one shared H100.", "r²SCAN relaxation in our DFT code, 20 runs (249 to 250 atoms): 12 to 34 s each on one H100.", "r²SCAN single point with a search for lower states in our DFT code, 3 runs (249 to 250 atoms): 13 to 17 s each on one H100.", "HSE06 relaxation in our DFT code (250 atoms): 357 s on 16 vCPUs (AMD EPYC).", "HSE06 single point with a search for lower states in our DFT code (250 atoms): 613 s on 32 vCPUs (AMD EPYC).", "HSE06 relaxation in our DFT code, 9 runs (249 to 250 atoms): 16 to 56 s each on one H100.", "HSE06 single point with a search for lower states in our DFT code, 8 runs (249 to 250 atoms): 38 to 62 s each on one H100.", "HISS single point with a search for lower states in our DFT code, 6 runs (249 to 250 atoms): 638 to 3,236 s each on 32 vCPUs (AMD EPYC, Intel Xeon).", "TASK single point with a search for lower states in our DFT code, 6 runs (249 to 250 atoms): 159 to 881 s each on 16 vCPUs (AMD EPYC, Intel Xeon).", "HISS single point with a search for lower states in our DFT code, 3 runs (250 atoms): 54 to 72 s each on one H100.", "TASK single point with a search for lower states in our DFT code, 3 runs (250 atoms): 13 to 23 s each on one H100."]}